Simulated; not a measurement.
{"material": "amorphous Al₆₇Si₂₄Zr₉ oxynitride with 35% N", "family": "silicate glasses and oxynitrides", "design": {"base": "Al", "second": "Zr", "second_percent": 9, "third": "Si", "third_percent": 24, "fourth": null, "fourth_percent": 0, "nitrogen": 35}, "nominal_atomic_percent": {"Al": 27.72, "N": 20.52, "O": 38.11, "Si": 9.93, "Zr": 3.72}, "method": "One cell of this glass, which learned potentials quenched from the melt and DFT then relaxed. One cell's values scatter about the glass's. Springs kept the hot anions from pairing. So fast a quench leaves more disorder than a real glass has, and the composition may really crystallise or unmix. VASP then calculated the cells in r²SCAN+rVV10 at one k-point, without spin. A cell counts as relaxed if no force is over 0.15 eV/Å. A learned potential proposes how the ions follow a strain or a field, and directions in which it slides are pinned. That can leave one cell's modulus a fifth too high. The moduli are Voigt's averages, an upper bound. Neighbours are counted within 1.32 times the cation's usual distance to its three nearest anions, and their means are over the cations. The mean bond length averages each kind of bond's median. The formation energy is from the elements' crystals and molecules, whose runs had their own cutoff and k-meshes, with no correction. The electrons' responses are plain r²SCAN's. The spectrum is of independent electrons on a finer mesh, with the empty bands raised by HSE06's shift. Tauc's line is fitted where α is 30,000 to 200,000 per cm, and no gap is given where it ends well below the cells' lowest transitions. The index is at 633 nm, from ε∞ in a finite field, with that spectrum's dispersion.", "check_against_measurements": {"summary": "Against measurements on dense films and bulk glasses of oxides and oxynitrides, this method's mean error, and its root-mean-square error in a change, were: density 1% low and 5% (45 cases); Young's modulus 18% low and 21% (29 cases); index 1% high and 3% (34 cases); dielectric constant κ 3% low and 37% (76 cases); Tauc gap 13% low and 23% (31 cases, and 1 with no value). Over amorphous materials of all sorts, they were 1% high and 2% for 50 bond lengths, and 1% high and 13% for 53 coordination numbers. No formation energy or thermal conductivity was compared.", "properties": {"density": {"bar": "met", "least_change_taken_as_resolved": "12%"}, "Young's modulus": {"bar": "missed, with an error in a change of 21% (23% among films), against a bar of 11% and 64% for predicting no change", "least_change_taken_as_resolved": "26%"}, "refractive index": {"bar": "missed, with an error in a change of 4.1% among films, against a bar of 3.5% and 19% for predicting no change", "least_change_taken_as_resolved": "7%"}, "dielectric constant κ": {"bar": "missed, with an error in a change of 37% (45% among films), against a bar of 15% and 90% for predicting no change", "least_change_taken_as_resolved": "45%"}, "Tauc gap": {"bar": "missed, with an error in a change of 23%, against a bar of 9% and 39% for predicting no change", "least_change_taken_as_resolved": "26%"}, "mean bond length": {"bar": "missed, with an error in a change of 2.7% among films, against a bar of 2% and 22% for predicting no change", "least_change_taken_as_resolved": "4%"}, "mean coordination number": {"bar": "missed, with an error in a change of 13% (15% among films), against a bar of 10% and 69% for predicting no change", "least_change_taken_as_resolved": "17%"}}}, "atoms_in_the_cell": {"Al": 29, "N": 21, "O": 40, "Si": 10, "Zr": 4}, "density_g_per_cm3": 3.357, "youngs_modulus_gpa": 165.211, "mean_coordination": 4.558, "mean_bond_length_angstrom": 1.864, "formation_energy_ev_per_atom": -2.499, "static_dielectric_constant": 10.444, "refractive_index": 1.871, "tauc_gap_ev": 4.221, "bulk_modulus_gpa": 120.064, "shear_modulus_gpa": 65.01, "electronic_dielectric_constant": 3.41, "hse06_gap_between_levels_at_gamma_ev": 3.991, "failures": [], "structure_from_the_learned_potential": {"cubic_cell_side_angstrom": 10.549, "positions_angstrom": {"Al": [[8.568, 2.799, 4.241], [6.7, 0.826, 0.205], [2.504, 5.847, 7.339], [7.918, 3.516, 9.73], [0.079, 4.66, 0.469], [8.611, 9.194, 1.021], [10.127, 10.437, 9.394], [10.098, 6.99, 2.637], [1.085, 0.194, 0.899], [8.925, 9.777, 4.025], [4.145, 10.29, 2.383], [0.398, 0.857, 3.865], [8.208, 6.166, 10.283], [0.538, 2.748, 9.161], [0.887, 2.387, 6.045], [3.672, 4.877, 5.03], [6.852, 6.046, 4.444], [6.381, 8.291, 9.932], [8.086, 4.6, 2.176], [2.411, 1.043, 8.493], [7.283, 0.743, 8.176], [6.036, 0.748, 4.935], [9.278, 7.216, 5.826], [0.22, 5.051, 5.392], [1.448, 2.871, 2.525], [5.135, 2.744, 8.877], [5.955, 3.663, 4.054], [5.467, 5.204, 0.952], [1.733, 8.795, 3.12]], "N": [[2.427, 9.891, 1.742], [4.435, 0.619, 4.006], [9.041, 9.031, 5.843], [6.806, 2.129, 9.369], [0.942, 4.543, 2.08], [7.747, 4.579, 3.931], [9.62, 3.079, 10.507], [4.44, 3.571, 10.451], [1.718, 2.083, 4.366], [7.857, 5.119, 8.651], [3.543, 5.579, 8.76], [1.939, 7.555, 6.972], [0.328, 1.483, 1.998], [9.03, 0.504, 8.064], [4.455, 8.473, 2.205], [8.338, 0.576, 0.93], [3.171, 2.376, 2.271], [3.384, 5.758, 1.002], [6.228, 0.157, 6.768], [1.073, 0.997, 9.735], [1.32, 7.259, 2.152]], "O": [[10.301, 9.562, 0.378], [6.779, 8.824, 1.312], [8.683, 2.923, 2.388], [1.715, 2.377, 7.615], [6.534, 10.127, 9.456], [1.85, 4.723, 6.075], [7.283, 4.546, 0.572], [10.132, 6.449, 4.417], [4.179, 3.157, 4.762], [8.994, 8.443, 2.668], [2.649, 9.952, 7.861], [6.257, 6.28, 2.152], [5.403, 5.177, 4.76], [0.149, 9.296, 8.01], [9.204, 1.054, 4.152], [4.502, 8.766, 6.251], [8.203, 7.932, 10.181], [2.67, 8.323, 4.479], [2.817, 5.486, 3.706], [5.4, 3.931, 7.63], [6.396, 7.734, 4.034], [7.569, 6.742, 5.948], [10.155, 3.679, 7.945], [5.526, 3.642, 2.25], [0.327, 9.674, 3.749], [3.884, 6.303, 6.18], [5.977, 6.407, 10.092], [1.608, 4.044, 10.015], [10.062, 5.763, 9.65], [10.009, 5.964, 6.871], [4.533, 8.701, 9.842], [10.087, 3.419, 5.224], [5.201, 1.087, 1.176], [4.153, 1.262, 8.658], [1.802, 8.195, 9.667], [0.31, 0.652, 6.059], [6.22, 8.015, 7.972], [6.856, 2.28, 4.689], [7.122, 10.042, 4.311], [9.201, 5.864, 1.48]], "Si": [[9.364, 1.903, 1.275], [3.213, 7.846, 5.856], [9.829, 10.209, 6.839], [5.973, 7.889, 2.423], [2.144, 5.733, 2.289], [1.656, 8.651, 8.168], [3.136, 4.736, 10.149], [9.49, 5.12, 8.208], [3.397, 1.946, 3.951], [4.534, 2.625, 1.374]], "Zr": [[4.776, 9.784, 8.08], [5.632, 5.814, 8.09], [3.116, 8.017, 0.661], [6.714, 8.723, 5.901]]}}, "structure_relaxed_by_dft": {"cubic_cell_side_angstrom": 10.533, "positions_angstrom": {"Al": [[8.552, 2.805, 4.236], [6.683, 0.811, 0.211], [2.5, 5.834, 7.33], [7.91, 3.505, 9.713], [0.064, 4.644, 0.482], [8.593, 9.178, 1.01], [10.129, 10.417, 9.364], [10.076, 6.974, 2.632], [1.08, 0.198, 0.908], [8.897, 9.77, 3.993], [4.151, 10.267, 2.381], [0.391, 0.855, 3.902], [8.213, 6.157, 10.261], [0.532, 2.733, 9.154], [0.886, 2.4, 6.044], [3.667, 4.88, 5.03], [6.866, 6.031, 4.492], [6.372, 8.272, 9.91], [8.024, 4.612, 2.176], [2.414, 1.04, 8.482], [7.28, 0.748, 8.163], [6.023, 0.757, 4.934], [9.283, 7.22, 5.831], [0.224, 5.047, 5.371], [1.438, 2.863, 2.533], [5.13, 2.739, 8.862], [5.941, 3.663, 4.06], [5.456, 5.191, 0.919], [1.726, 8.786, 3.107]], "N": [[2.435, 9.865, 1.725], [4.43, 0.619, 3.997], [9.023, 9.03, 5.822], [6.796, 2.119, 9.361], [0.926, 4.538, 2.097], [7.738, 4.572, 3.943], [9.605, 3.057, 10.494], [4.436, 3.571, 10.44], [1.719, 2.089, 4.367], [7.845, 5.111, 8.632], [3.543, 5.563, 8.744], [1.931, 7.54, 6.952], [0.316, 1.476, 2.016], [9.03, 0.523, 8.042], [4.452, 8.445, 2.221], [8.306, 0.572, 0.967], [3.157, 2.37, 2.261], [3.366, 5.75, 1.003], [6.235, 0.153, 6.757], [1.081, 0.995, 9.731], [1.312, 7.247, 2.149]], "O": [[10.274, 9.562, 0.372], [6.765, 8.793, 1.292], [8.654, 2.937, 2.385], [1.71, 2.367, 7.607], [6.539, 10.106, 9.432], [1.859, 4.717, 6.049], [7.264, 4.535, 0.552], [10.11, 6.447, 4.41], [4.174, 3.164, 4.743], [8.974, 8.424, 2.656], [2.647, 9.931, 7.855], [6.259, 6.25, 2.12], [5.403, 5.18, 4.775], [0.148, 9.28, 7.986], [9.173, 1.056, 4.145], [4.497, 8.765, 6.234], [8.192, 7.918, 10.144], [2.662, 8.324, 4.469], [2.836, 5.503, 3.696], [5.402, 3.919, 7.609], [6.429, 7.7, 4.017], [7.571, 6.742, 5.979], [10.138, 3.662, 7.932], [5.529, 3.625, 2.252], [0.32, 9.659, 3.733], [3.889, 6.302, 6.188], [5.947, 6.398, 10.06], [1.597, 4.037, 10.007], [10.051, 5.745, 9.636], [10.007, 5.953, 6.859], [4.531, 8.696, 9.828], [10.071, 3.418, 5.212], [5.174, 1.069, 1.165], [4.152, 1.264, 8.636], [1.789, 8.167, 9.656], [0.316, 0.655, 6.022], [6.203, 8.001, 7.957], [6.846, 2.288, 4.701], [7.094, 10.027, 4.288], [9.172, 5.855, 1.475]], "Si": [[9.337, 1.896, 1.295], [3.208, 7.839, 5.844], [9.812, 10.203, 6.811], [5.972, 7.854, 2.415], [2.133, 5.726, 2.289], [1.652, 8.63, 8.154], [3.121, 4.733, 10.134], [9.476, 5.106, 8.188], [3.391, 1.943, 3.941], [4.523, 2.619, 1.373]], "Zr": [[4.771, 9.765, 8.068], [5.633, 5.808, 8.057], [3.118, 7.999, 0.665], [6.706, 8.717, 5.886]]}}, "run_times": ["melt and quench on the learned potential PET-MAD-S 1.6 (with VASP's single points, to correct its pressure), 6 runs (99 to 104 atoms): 5,188 to 6,722 s each on 4 vCPUs (AMD EPYC, Intel Xeon).", "r²SCAN+rVV10 relaxation in VASP, 6 runs (99 to 104 atoms): 170 to 844 s each on 16 vCPUs (AMD EPYC, Intel Xeon).", "r²SCAN response to a field in VASP, 4 runs (99 to 104 atoms): 541 to 1,288 s each on 16 vCPUs (AMD EPYC, Intel Xeon).", "r²SCAN+rVV10 force constants in VASP, 4 runs (99 to 104 atoms): 352 to 618 s each on 16 vCPUs (AMD EPYC, Intel Xeon).", "r²SCAN+rVV10 elastic constants in VASP, 6 runs (99 to 104 atoms): 654 to 992 s each on 16 vCPUs (AMD EPYC).", "HSE06 levels in VASP, 4 runs (99 to 104 atoms): 143 to 194 s each on 16 vCPUs (AMD EPYC).", "r²SCAN optical spectrum in VASP, 4 runs (99 to 104 atoms): 366 to 804 s each on 16 vCPUs (AMD EPYC, Intel Xeon)."]}